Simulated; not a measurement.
{"formula": "K2Ac2PaTe6", "space_group": "C2/m", "property": "effective masses", "method": {"name": "r²SCAN+rVV10 without spin–orbit coupling or phonons, as the bare bands' conductivity masses, averaged over each edge's carriers at 300 K", "program": "The DFT code and BoltzTraP2 26.3.1"}, "notes": ["A carrier's mass is the harmonic mean over directions.", "The distance to the next band is the least at one k-point, among the states within 0.1 eV of the edge.", "A density-of-states mass is that of one band with both spins which would hold as many carriers.", "The moments are held in their order, which a real crystal may have lost at 300 K. Another order, even of nearly the same energy, can halve or double a heavy mass.", "Values are capped at 50 mₑ. A heavier mass is only rough, and the interpolation's noise can make it far too light.", "In reality an actinide's 5f bands are much changed by spin–orbit coupling and by correlation, which are left out, so the figures for any edge that is made of them are only a rough guide.", "Coordinates of k are in the reciprocal axes of the conventional cell.", "The remaining notes are on the crystal's structure and ground state.", "Few compounds of Pa have been made, so a missing competing phase is likelier than usual.", "A partly filled 5f shell has several states in r²SCAN, and a calculation can end in one that is up to 0.1 eV per atom above the lowest, with another gap and another ranking of the magnetic orders.", "With moments on an open 5f shell, the gap in r²SCAN+rVV10 was typically one to two thirds of HSE06's in our tests, both without spin–orbit coupling, which may narrow them.", "With spin–orbit coupling a gap in r²SCAN+rVV10 is usually too narrow, so it needn't be nearer the real one than the gap without.", "r²SCAN+rVV10 can choose the wrong magnetic order, or give one to a crystal that really has none."], "caution": "Some of these results are doubtful; see the notes after them.", "values": {"electron_mass_mₑ": 4.4, "electron_masses_by_direction_mₑ": {"along a": 3.1, "along b": 3.3, "normal to the ab plane": 21}, "electron_density_of_states_mass_mₑ": 5.6, "effective_density_of_conduction_states_at_300_K_per_cm3": 3.3e+20, "conduction_bottom_at": "zone-boundary point k = (0.5, 0.5, −0.5)", "distance_to_the_next_conduction_band_of_its_spin_eV": 0.0, "distance_to_the_conduction_bottom_of_the_other_spin_eV": 0.19, "hole_mass_mₑ": "over 50", "hole_masses_by_direction_mₑ": {"at 4° from a": "over 50", "along b": "over 50", "at 4° from the normal to the ab plane": "over 50"}, "hole_density_of_states_mass_mₑ": 15, "effective_density_of_valence_states_at_300_K_per_cm3": 1.5e+21, "valence_top_at": "Γ", "distance_to_the_next_valence_band_of_its_spin_eV": 1.08, "distance_to_the_valence_top_of_the_other_spin_eV": 1.09}, "structure": {"cell": {"a": 8.196, "b": 14.007, "c": 8.565, "beta": 108.97}, "sites": [["K", "4g", 0, 0.1727, 0], ["Ac", "4h", 0, 0.3338, 0.5], ["Pa", "2c", 0, 0, 0.5], ["Te", "4i", 0.236, 0, 0.2796], ["Te", "8j", 0.2337, 0.1564, 0.7218]], "relaxed_in": "r²SCAN+rVV10", "starting_structure": "a calculated one from the Alexandria database"}, "ground_state": {"method": "r²SCAN+rVV10", "program": "dft", "energy_above_hull_meV_per_atom": 41, "magnetic_order": "ferromagnetic", "kind_of_order_is_decided_in_this_method": false}, "notes_on_the_results": {"notes": ["Holes, whose edge lies at Γ: 220 mₑ at 4° from a, 320 along b and 1100 at 4° from the normal to the ab plane, with a harmonic mean of 350. Their density-of-states mass, that of one band with both spins which would hold as many carriers as all their valleys do, is 15.0 mₑ. At the edge's own wavevector, the next band of its spin lies 1.18 eV lower. Among the states within 0.1 eV of the edge, that vertical distance falls to about 1.08 eV. The other spin's edge lies about 1.09 eV lower.", "HSE06 puts the conduction bottom at zone-boundary point k = (0, 1, 0), so the electrons' masses may differ from these.", "HSE06 puts the valence top at zone-boundary point k = (0, 1, 0), so the holes' masses may differ from these.", "The gap of these bands, 0.92 eV, is well under HSE06's, 2.40, so their edges may be other states than the real ones, or have other shapes.", "The remaining notes are on the crystal's structure and ground state.", "The ground state's moments on protactinium are the spins alone, without the orbital moments that spin–orbit coupling brings. The real moments on protactinium, and their order, may be quite different, or they may vanish.", "The magnetic order is undecided, since the lowest states are too close to rank with confidence. The spins lie 8.1 Å or more apart and hardly couple, so they would be paramagnetic at all but the lowest temperatures."], "on_the_method": {"known_error": "We have no test on magnets or on bands as narrow as its electrons' and holes', whose masses depend strongly on the functional, and whose real carriers often hop as small polarons."}}, "run_times": {"this_property": ["r²SCAN+rVV10 single point with band energies, 6 runs (11 atoms, 100 k-points, spin-polarised): from 90 s (bands at 35 k-points) to 4.9 min (bands at 320 k-points) on 16 vCPUs (Intel Xeon), summing to 22 min.", "BoltzTraP2, band interpolation and Boltzmann transport (11 atoms, 10 bands, 571 irreducible k-points): 25 s on 4 vCPUs (Intel Xeon).", "Together these used 5.8 vCPU-hours."]}}